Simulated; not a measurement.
{"formula": "MgGeO3", "space_group": "Cmcm", "property": "point defect", "of": {"defect": "N on O's site", "site": ["O", "8f", 0, 0.3691, 0.5599]}, "method": {"name": "r²SCAN supercell at one k-point, searched from several starting structures in PBEsol, corrected for its size, and set against HSE06's band edges", "program": "VASP 6.6.1, with our DFT code for the band edges and the permittivity, our DFT code for the search for higher spins, and pydefect 0.10.1 for the correction", "known_error": "Twenty-four acceptors' levels were 0.26 eV from measured ones on average, and mostly too deep; formation energies were 0.5 eV off for Schottky and Frenkel pairs, nearly all in halides, and a like calculation of neutral oxygen vacancies was 0.8 eV off."}, "notes": ["The remaining notes are on the crystal's structure and ground state.", "The gap in r²SCAN is typically 20 to 30% too narrow, by our tests."], "caution": "Some of these results are doubtful; see the notes after them.", "structure": {"cell": {"a": 2.809, "b": 9.342, "c": 6.931}, "sites": [["Mg", "4c", 0, 0.26, 0.25], ["Ge", "4a", 0, 0, 0], ["O", "4c", 0, 0.9169, 0.25], ["O", "8f", 0, 0.3691, 0.5599]], "relaxed_in": "r²SCAN", "starting_structure": "a calculated one from the Materials Project"}, "values": {"host_band_gap_eV": 4.73, "stable_charges": null, "transition_levels": [{"charges": "+3/+2", "above_valence_band_eV": null, "below_conduction_band_eV": null}, {"charges": "+2/+1", "above_valence_band_eV": null, "below_conduction_band_eV": null}, {"charges": "+1/0", "above_valence_band_eV": 1.73, "below_conduction_band_eV": 3.0}, {"charges": "0/-1", "above_valence_band_eV": 2.72, "below_conduction_band_eV": 2.01}], "formation_energy_with_fermi_level_at_valence_band_top_eV": {"+3": null, "+2": -0.16, "+1": null, "0": 2.74, "-1": 5.46}, "formation_energy_with_fermi_level_in_mid_gap_eV": 2.74, "growth_for_these_energies": {"favours_the_defect": "most", "chemical_potentials_from_elements_at_0_K_eV": {"N": -1.03, "O": -2.73}, "in_equilibrium_with": ["the phases into which the crystal would decompose, in its place", "elemental Ge", "N₂ gas at 1000 K and 1 bar", "solid GeO₂ from the Materials Project"]}, "unpaired_electrons": {"+3": null, "+2": 1, "+1": null, "0": 1, "-1": 0}, "capture_of_a_carrier": {"charge_before": -1, "captures": "hole", "zero_phonon_line_eV": 2.72, "relaxation_energy_eV": 1.39, "mean_phonon_energy_meV": 60, "huang_rhys_factor": 23.3, "classical_barrier_to_nonradiative_capture_eV": 0.32, "emission_peak_if_radiative_eV": 1.33, "emission_width_at_300_K_eV": 0.75}}, "ground_state": {"method": "r²SCAN", "program": "our DFT code", "energy_above_hull_meV_per_atom": 140, "magnetic_order": "none"}, "notes_on_the_results": {"notes": ["Charges from +3 to −1 were calculated, in a supercell of 120 atoms whose images lie 10.9 Å apart. There, at one mean-value k-point, away from Γ, VASP relaxed 16 defect structures with PBEsol, and then, with r²SCAN, the best at each charge that the defect held. A relaxation stops, often at its first step in the second functional, once it is predicted to gain under 4 meV more in the first or 8 meV in the second, and that gain is counted. One that runs out of steps may have up to 50 meV left. The size correction (after Kumagai and Oba) uses a static permittivity of 11 to 36 by axis. Of two sites it is on the one that is lowest at a charge of −1, by 0.30 eV in PBEsol. Its other charges were started only there, and on another site its levels may differ.", "Aligned by the mean electrostatic potential, HSE06's valence-band top lies 0.85 eV below r²SCAN's, and its conduction-band bottom 0.23 eV above r²SCAN's, whose gap is 3.65 eV with the supercell's settings. Unless it is said below, a deep level stays put while those edges move, so its depth changes by that edge's shift.", "At a charge of −1, it has 2 Ge at 1.87 Å and 3 Mg at 2.20 Å, where O had 2 Ge at 1.91 Å and 3 Mg at 2.27 to 2.38 Å. At a charge of 0, with one unpaired electron and 72% of the atoms' spin on one N, it has 2 Ge at 1.94 Å and 2 Mg at 2.22 Å, where O had 2 Ge at 1.91 Å and 3 Mg at 2.27 to 2.38 Å (of which 1 Mg is now 2.71 Å away). At a charge of +1, it has 1 O at 1.55 Å, 2 Ge at 2.03 Å and 2 Mg at 2.16 Å, where O had 2 Ge at 1.91 Å and 3 Mg at 2.27 to 2.38 Å (of which 1 Mg is now 3.06 Å away), and lies 0.5 Å off the site. At a charge of +2, with one unpaired electron and 60% of the atoms' spin on one N, it has 1 O at 1.38 Å, 2 Ge at 2.05 Å and 2 Mg at 2.33 Å, where O had 2 Ge at 1.91 Å and 3 Mg at 2.27 to 2.38 Å (of which 1 Mg is now 3.09 Å away), and lies 0.5 Å off the site, and one O atom has moved 0.8 Å towards the defect's site. At a charge of +3, with two unpaired electrons and 74% of the atoms' spin on one N and one O, it has 1 O at 1.30 Å and 2 Mg at 2.32 Å, where O had 2 Ge at 1.91 Å and 3 Mg at 2.27 to 2.38 Å (of which 1 Mg is now 3.09 Å away and 2 Ge are now 2.21 Å away), and lies 0.5 Å off the site, and one O atom has moved 0.9 Å towards the defect's site.", "These energies put the crystal 132 meV per atom above its competing phases of other formulas, so it is taken as level with them, which narrows the chemical potentials' range or fixes them.", "Where a closed shell's last filled and first empty orbitals lay close in energy and were at least partly localised, our DFT code relaxed it in r²SCAN both without spin and as a triplet. For the charge of +3, where they lay 0.34 eV apart, the triplet was then relaxed in VASP too, and there it lies 0.14 eV lower than the closed shell, and so takes its place. So the spin at +3 is unsure in r²SCAN. No state with opposed spins and no net moment was sought.", "At a charge of −1 the defect can capture a hole from the valence-band top, which frees 2.72 eV. The atoms then move, by 2.4 amu^½ Å in mass-weighted distance, and give 1.39 eV to phonons, so the emission peaks at 1.33 eV. Of that relaxation, 0.42 eV is the correction for the cell's size, mostly for the ions' polarisation beyond it. The motion and its forces are only those within the cell. By the forces that set off that motion, the phonons' mean energy is 60 meV, and so the Huang–Rhys factor is 23. That makes the band 0.68 eV wide at half its height in the cold, and 0.75 eV at 300 K. The two states' parabolas cross 0.32 eV up, which is the classical barrier to capture without light. Any error in HSE06's gap passes into these energies. Stiff modes rule the phonons' mean energy, so the Huang–Rhys factor is a lower bound. The hole is taken from its band's edge, though by this method it first traps itself in this crystal, by 0.98 eV, which would lower the zero-phonon line by as much. In our tests in GaN, this method's emission peaks were 0.15 to 0.9 eV too low.", "This method gives each carrier all of its band edge's move from r²SCAN to HSE06, or none of it, though a carrier may really take a part. Carriers that several atoms near the defect share are given none, which may leave the calculated state too low at a charge of +3 and +2. So the energy at a charge of +3 turns on that, and isn't settled. That leaves the list of stable charges and the level (+3/+2) unsettled.", "N₂ and O₂ are taken as no richer than at 1000 K and 1 bar, and all else is at 0 K. With the Fermi level near enough to the valence-band top its energy is below zero, so it would form until it had pushed the Fermi level back. No growth is in equilibrium with so unstable a crystal. Its own atoms' chemical potentials are on average 0.13 eV higher than those that are used, and one element's may be many times that, which would shift the formation energies, but not the levels.", "By this method, the last hole at a charge of +3 is bound hardly more deeply, if at all, than one that traps itself in the perfect crystal, which gains 0.98 eV with its self-interaction avoided. So it may belong or pass to the host, and that charge may not be stable. Each charge's spin was chosen at a k-point that splits degenerate levels, and in PBEsol unless another came close there or a triplet was run as above, so a higher one may be the true one. Only the nearest neighbours are listed, so longer bonds may be left out. HSE06 often makes so wide a gap too narrow, by a few tenths of an eV or, in the widest, by over 2 eV, so levels may lie further from one edge or both than is given, and one just inside the true gap may be missed. The edges' error also passes into the formation energies of charged states, and of those with a shallow or localised carrier.", "With two or more holes, this defect may have a lower structure than the search found, since the atoms around it can then bond or move in more ways than were tried. So the values that this is likeliest to change aren't given, and the others are for the structures that were found.", "The remaining notes are on the crystal's structure and ground state.", "The crystal lies 140 meV per atom above another structure of this formula, a measured one (COD 9000963) in space group C2/c."]}, "run_times": {"this_property": ["Our DFT code, r²SCAN single point (10 atoms, 120 k-points): 8 s on 4 vCPUs (AMD EPYC).", "Our DFT code, HSE06 single point with band energies (10 atoms, 81 k-points, bands at 4 k-points): 24 s on 16 vCPUs (AMD EPYC).", "Our DFT code, r²SCAN single point with band energies (10 atoms, 300 k-points, bands at 4 k-points): 18 s on 4 vCPUs (AMD EPYC).", "Our DFT code, r²SCAN DFPT Γ-point phonons, permittivity and Born charges with their ground state (10 atoms, 120 k-points, further k-points of its own for the field's response): 12 s on 16 vCPUs (AMD EPYC).", "pydefect, finite-size charge corrections, 20 runs: 2 to 3 s each on 4 vCPUs, summing to 52 s.", "Our DFT code, r²SCAN relaxation of a supercell's atoms, to compare its spins, 2 runs (120 atoms, 1 k-point): 5.0 min (4 steps) and 13 min (spin-polarised, 6 steps) on 4 vCPUs (Intel Xeon).", "Its runs, timed or not, include those on the perfect crystal, and any on an element, but not those behind its hull of competing phases."]}}